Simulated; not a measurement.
{"formula": "C13H15N3S", "space_group": "Cc", "property": "effective masses", "method": {"name": "r²SCAN+rVV10 without spin–orbit coupling or phonons, as the bare bands' conductivity masses, averaged over each edge's carriers at 300 K", "program": "The DFT code and BoltzTraP2 26.3.1"}, "notes": ["A carrier's mass is the harmonic mean over directions.", "The distance to the next band is the least at one k-point, among the states within 0.1 eV of the edge.", "A density-of-states mass gives the effective density of states at 300 K, and can lie under the conductivity mass where a band isn't parabolic.", "Values are capped at 50 mₑ. A heavier mass is only rough, and the interpolation's noise can make it far too light.", "Coordinates of k are in the reciprocal axes of the conventional cell.", "The remaining notes are on the crystal's structure and ground state.", "In a crystal of molecules, the gap in r²SCAN+rVV10 was typically 35 to 45% narrower than by G₀W₀ in our tests."], "caution": "Some of these results are doubtful; see the notes after them.", "structure": {"cell": {"a": 17.258, "b": 5.054, "c": 14.587, "beta": 112.83}, "sites": [["C", "4a", 0, -0.0051, 0], ["C", "4a", 0.0115, 0.1716, 0.1573], ["C", "4a", 0.0328, 0.1831, 0.0746], ["C", "4a", 0.1086, 0.4683, 0.7544], ["C", "4a", 0.1138, 0.3373, 0.8401], ["C", "4a", 0.1661, 0.1309, 0.9012], ["C", "4a", 0.226, 0.0175, 0.3876], ["C", "4a", 0.2453, 0.2759, 0.5448], ["C", "4a", 0.273, 0.2321, 0.459], ["C", "4a", 0.3277, 0.2039, 0.2894], ["C", "4a", 0.4239, 0.2937, 0.089], ["C", "4a", 0.4457, 0.3001, 0.0068], ["C", "4a", 0.4568, 0.4776, 0.1648], ["H", "4a", 0.0159, 0.0033, 0.9352], ["H", "4a", 0.0726, 0.3387, 0.0661], ["H", "4a", 0.1436, 0.4521, 0.7077], ["H", "4a", 0.153, 0.0907, 0.9667], ["H", "4a", 0.1788, 0.3293, 0.518], ["H", "4a", 0.2544, 0.0987, 0.5907], ["H", "4a", 0.2665, 0.4178, 0.4179], ["H", "4a", 0.282, 0.4353, 0.5922], ["H", "4a", 0.3033, 0.4051, 0.2831], ["H", "4a", 0.3406, 0.1893, 0.488], ["H", "4a", 0.3437, 0.1592, 0.2258], ["H", "4a", 0.3847, 0.1843, 0.3564], ["H", "4a", 0.3815, 0.1422, 0.0948], ["H", "4a", 0.4206, 0.1563, 0.9475], ["H", "4a", 0.4419, 0.4722, 0.2302], ["N", "4a", 0.011, 0.3774, 0.3049], ["N", "4a", 0.0446, 0.3573, 0.2355], ["N", "4a", 0.0525, 0.442, 0.8676], ["S", "4a", 0.2494, 0.0396, 0.7826]], "relaxed_in": "r²SCAN+rVV10", "starting_structure": "a measured one from the Crystallography Open Database"}, "values": {"electron_mass_mₑ": 5.5, "electron_masses_by_direction_mₑ": {"along b": 2.2, "along c": 14, "normal to the bc plane": 40}, "electron_density_of_states_mass_mₑ": 5.2, "effective_density_of_conduction_states_at_300_K_per_cm3": 2.9e+20, "conduction_bottom_at": "zone-boundary point k = (1, 0, 0)", "distance_to_the_next_conduction_band_eV": 0.0, "hole_mass_mₑ": 22, "hole_masses_by_direction_mₑ": {"at 3° from [101]": 15, "along b": 22, "at 7° from [10−1]": "over 50"}, "hole_density_of_states_mass_mₑ": 13, "effective_density_of_valence_states_at_300_K_per_cm3": 1.1e+21, "valence_top_at": "near k = (1, 0.28, 0)", "distance_to_the_next_valence_band_eV": 0.0}, "ground_state": {"method": "r²SCAN+rVV10", "program": "dft", "energy_above_hull_meV_per_atom": 220, "magnetic_order": "none"}, "notes_on_the_results": {"notes": ["Holes, whose edge lies at a point near k = (1, 0.28, 0): 14.7 mₑ at 3° from [101], 21.6 along b and 52 at 7° from [10−1], with a harmonic mean of 22.5. Their density-of-states mass, with all bands and valleys, is 12.5 mₑ. At the edge's own wavevector, the next band lies 0.08 eV lower. Among the states within 0.1 eV of the edge, that vertical distance falls to zero.", "A check of the slopes at some points suggests that the interpolation makes the holes about 10% too heavy."], "on_the_method": {"known_error": "We have no test on crystals of molecules or on bands as narrow as its electrons' and holes', whose masses depend strongly on the functional, and whose real carriers often hop as small polarons."}}, "run_times": {"this_property": ["r²SCAN+rVV10 single point with band energies, 6 runs (64 atoms, 25 k-points): from 20 s (bands at 7 k-points) to 3.0 min (bands at 148 k-points) on 16 vCPUs, summing to 8.3 min.", "BoltzTraP2, band interpolation and Boltzmann transport (64 atoms, 4 bands, 151 irreducible k-points): 2 s on 4 vCPUs (AMD EPYC).", "Together these used 2.2 vCPU-hours."]}}